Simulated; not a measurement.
{"formula": "YFe2As2", "space_group": "I4/mmm", "property": "plasma frequency and Fermi velocity", "method": {"name": "r²SCAN", "program": "The DFT code and BoltzTraP2 26.3.1", "known_error": "In our tests on 28 metals, its plasma frequencies missed the measured ones by 13% in the median and were mostly too high, most of all in the magnets Fe and FeSn, at 1.7 and 2.6 times the measured."}, "notes": ["BoltzTraP2 interpolated the bands from 755 irreducible k-points. The sums over the Fermi surface are at 300 K, without spin–orbit coupling, averaged over magnetic domains. The plasma frequency is Drude's, unscreened. All electrons are taken to have one mean free path λ, which isn't calculated. Correlations that make electrons heavier are left out.", "These are the figures of the magnetic order that is given, and can change much with that order.", "The remaining notes are on the crystal's structure and ground state.", "r²SCAN puts the magnetic metals Cr, Fe and Co too low in energy beside many of their compounds, so one that has been made can seem unstable, most of all where that element is among its competing phases.", "In square sheets of Fe in tetrahedra, r²SCAN gives moments that are too large, and often a gap. Real crystals with such sheets are mostly metals, with smaller moments or, as in FeSe and LiFeAs, no magnetic order.", "r²SCAN can give a metal moments that are too large, or that the real one lacks, and can choose the wrong order."], "caution": "The crystal's structure or ground state is in some doubt; see the notes after the results.", "values": {"plasma_frequency_eV": 1.64, "rms_fermi_velocity_1e5_m_per_s": 2.56, "resistivity_times_mean_free_path_1e-16_ohm_m2": 51.1, "lowest_plasma_frequency_eV": 1.4, "highest_plasma_frequency_eV": 1.75, "resistivity_times_mean_free_path_along_best_axis_1e-16_ohm_m2": 44.7, "resistivity_times_mean_free_path_along_worst_axis_1e-16_ohm_m2": 71.9}, "structure": {"cell": {"a": 3.767, "c": 12.371}, "sites": [["Y", "2a", 0, 0, 0], ["Fe", "4d", 0, 0.5, 0.25], ["As", "4e", 0, 0, 0.3775]], "relaxed_in": "r²SCAN", "starting_structure": "a calculated one from the Alexandria database"}, "ground_state": {"method": "r²SCAN", "program": "dft", "energy_above_hull_meV_per_atom": 154, "magnetic_order": "antiferromagnetic"}, "notes_on_the_results": {"notes": ["The plasma frequency is 1.75 eV in the ab plane and 1.40 along c, with a root mean square of 1.64. On their own k-mesh, these sums have 0.28 states per eV and atom at the Fermi level.", "The resistivity times λ is 44.7 × 10⁻¹⁶ Ω m² in the ab plane and 71.9 along c, with a harmonic mean of 51.1.", "The remaining notes are on the crystal's structure and ground state.", "The crystal's relaxation moved far from the starting structure.", "In its magnetic order, a distortion strains the crystal by up to 0.6% and shifts atoms by up to 0.09 Å, which is averaged out in the structure that is given."]}, "run_times": {"this_property": ["r²SCAN single point with band energies, 8 runs (20 atoms, 288 k-points, spin-polarised): from 41 s (bands at 54 k-points) to 2.6 min (bands at 320 k-points) on 16 vCPUs (AMD EPYC), summing to 13 min.", "BoltzTraP2, band interpolation and Boltzmann transport, 4 runs (20 atoms, 16 bands): from 4 s (54 irreducible k-points) to 8 s (755 irreducible k-points) on 4 vCPUs (AMD EPYC), summing to 22 s.", "Together these used 3.4 vCPU-hours."]}}